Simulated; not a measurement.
{"formula": "La2Co2Sn", "space_group": "Cmmm", "property": "Bader charges", "method": {"name": "r²SCAN, with Bader's analysis of the density", "program": "our DFT code", "known_error": "In our tests on over 100 crystals, our DFT code's and VASP's mean charges of an element differed by 0.01 e in the median, and by about 0.3 e at most, in perchlorates, where our DFT code's match a calculation with all the electrons."}, "notes": ["A Bader charge is not an oxidation state: in a salt it's usually smaller, and in an alloy it also counts how the atoms share the space.", "Our own script averages the atoms' charges, and gives any maximum of the density on a bond between two like atoms of a non-metal or metalloid to those atoms.", "Electrons between the atoms, as in an electride, count as an atom's unless the density has a maximum there.", "The values leave out spin–orbit coupling.", "The remaining notes are on the crystal's structure and ground state.", "r²SCAN puts the magnetic metals Cr, Fe and Co too low in energy beside many of their compounds, so one that has been made can seem unstable, most of all where that element is among its competing phases.", "r²SCAN can give a metal moments that are too large, or that the real one lacks, and can choose the wrong order."], "structure": {"cell": {"a": 3.92, "b": 14.19, "c": 4.271}, "sites": [["La", "4i", 0, 0.1313, 0], ["Co", "4j", 0, 0.2897, 0.5], ["Sn", "2c", 0.5, 0, 0.5]], "relaxed_in": "r²SCAN", "starting_structure": "a calculated one from the Alexandria database"}, "values": {"mean_charges_e": {"La": 1.33, "Co": -0.76, "Sn": -1.14}, "mean_basin_volumes_Å3": {"La": 23.2, "Co": 19.0, "Sn": 34.3}}, "ground_state": {"method": "r²SCAN", "program": "our DFT code", "energy_above_hull_meV_per_atom": 135, "magnetic_order": "antiferromagnetic"}, "run_times": {"this_property": ["Our DFT code, r²SCAN single point with Bader charges (10 atoms, 432 k-points, spin-polarised): 47 s on 16 vCPUs (Intel Xeon)."]}}